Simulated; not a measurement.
{"formula": "Ca2AlVO5", "space_group": "Cm", "property": "refractive index and optical absorption", "method": {"name": "r²SCAN+U by independent particles, moved to HSE06's gap, without excitons, local fields, phonons or spin–orbit coupling", "program": "dft", "known_error": "We have no test on magnets, and in our tests on 54 other crystals with direct gaps over 1.2 eV, it missed the refractive index measured below the gap by 3% on average."}, "notes": ["The onsets share the error of HSE06's gap. In our tests on seven magnetic oxides of Ti or V, HSE06's gap was 0.9 to 2.2 eV wider than the measured one.", "The remaining notes are on the crystal's structure and ground state.", "In our tests on oxides, the gap in r²SCAN with a U missed measured ones by 0.5 eV on average, and was about as often too wide as too narrow.", "r²SCAN+U can choose the wrong magnetic order, or give one to a crystal that really has none.", "With a U, an order of the d orbitals can distort a crystal far more than it really does."], "caution": "Some of these results are doubtful; see the notes after them.", "values": {"refractive_index_at_long_wavelengths": 1.95, "electronic_permittivity": 3.81, "refractive_index_at_589_nm": 2.07, "refractive_index_at_589_nm_by_polarisation": {"along b": 1.83, "perpendicular to the ab plane": 1.98, "along a": 2.4}, "birefringence_at_long_wavelengths": 0.319, "birefringence_at_589_nm": 0.574, "abbe_number": 4.8, "onset_of_direct_absorption_at_1_per_μm_eV": 2.78, "onset_above_band_gap_eV": 0.14, "onset_of_direct_absorption_at_10_per_μm_eV": 2.78, "direct_absorption_at_589_nm_per_μm": 0, "efficiency_of_an_ideal_solar_cell_0.5_μm_thick_by_direct_absorption_percent": 7.0}, "structure": {"cell": {"a": 7.719, "b": 14.328, "c": 5.347, "beta": 133.24}, "sites": [["Ca", "4b", 0, 0.1401, 0], ["Ca", "4b", 0.0642, 0.3597, 0.0596], ["Al", "2a", 0.1082, 0, 0.5714], ["Al", "2a", 0.4564, 0, 0.418], ["V", "4b", 0.0321, 0.25, 0.5405], ["O", "2a", 0.1805, 0, 0.3136], ["O", "2a", 0.3828, 0, 0.0157], ["O", "4b", 0.1033, 0.3961, 0.6323], ["O", "4b", 0.2798, 0.2351, 0.536], ["O", "4b", 0.2844, 0.2343, 0.0403], ["O", "4b", 0.4603, 0.3959, 0.4878]], "relaxed_in": "r²SCAN+U (U = 1 eV on V)", "starting_structure": "a calculated one from the Materials Project"}, "ground_state": {"method": "r²SCAN+U", "program": "dft", "energy_above_hull_meV_per_atom": 0, "magnetic_order": "antiferromagnetic"}, "notes_on_the_results": {"notes": ["Every transition is moved up by 1.44 eV, which makes the least direct gap 2.78 eV, as in HSE06. The band gap in HSE06 is 2.64 eV, and without phonons nothing is absorbed between the two.", "The transition across r²SCAN+U's least direct gap is weak: its Kane energy 2|p|²/m is 0.40 eV, as a mean over polarisations. No transition at that point up to 3.0 eV higher has a mean Kane energy of 1 eV. But absorption is strong just above that gap, so the transition across the least direct gap doesn't describe the edge.", "Some polarisation reaches 1 per μm at 2.78 eV, and at 4.47 eV all of them do, a spread of 1.69 eV. The first polarisation lies along a and the last along b, 90° apart.", "Up to 10 eV, the mean ε₂, smoothed, has peaks of 4.3 at 2.9 eV, 0.51 at 4.0 eV, 1.0 at 5.3 eV and 4.4 at 9.5 eV.", "The mean indices, the absorption, its onsets and the efficiency are from n and k averaged over the three principal polarisations, whose permittivities are the eigenvalues of the complex tensor. The electronic permittivity is the mean of those eigenvalues in the static limit, and so needn't be the mean index squared.", "Sunlight (AM1.5G) offers 4.6 mA/cm² above the band gap of 2.64 eV, of which a film 500 nm thick on a mirror, with no reflection at its front, absorbs 3.3 by direct transitions. With only the radiative loss of a perfect absorber with that gap, a film's efficiency would be 7.0%. That is as uncertain as the absorption near the edge.", "The shift exceeds the gap that it corrects, so the strength of the absorption near the edge is uncertain. Where that absorption is strong, the index is uncertain too, even at long wavelengths. In a magnet one shift for all transitions is crude, and those within an ion's own shell, which colour many such crystals, are missing.", "The remaining notes are on the crystal's structure and ground state.", "The crystal's relaxation began in space group Ima2 with 18 atoms in the primitive cell, and didn't keep that symmetry."]}, "run_times": {"this_property": ["HSE06 single point with band energies (36 atoms, 3×3×3 k-mesh, bands at 7 k-points, spin-polarised): 3.8 min on 16 vCPUs (AMD EPYC).", "r²SCAN+U single point with independent-particle optics, 2 runs (36 atoms, 128 k-points, spin-polarised): 2.1 min (1 k-point for the optics, 105 empty bands) and 70 min (158 empty bands) on 16 vCPUs (AMD EPYC).", "Together these used 20 vCPU-hours."]}}